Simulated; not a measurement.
{"formula": "Y5Au", "space_group": "C2/m", "property": "orbital make-up of the electronic states", "method": {"name": "r²SCAN, with Löwdin's projections of the states", "program": "our DFT code", "known_error": "In our tests on 61 crystals, our DFT code and VASP agreed within 0.05 eV on a centre and 1 point on a share nine times in ten, but another choice of orbitals often changes a share by 10 to 60% of itself, and typically moves a centre by 0.1 eV, or by 0.3 for an early metal's d and 0.7 for a metal's p."}, "notes": ["Our DFT code projects the states on free atoms' orbitals, made orthogonal by Löwdin's method, and our own script averages over energy, so counts and shares are approximate.", "A shell's centre is the mean energy of the middle 80% of its filled states, over all its element's atoms, and its marks are the means around their 10% and 90% points. Its count includes its share of the bonds, so a formally empty shell has one too.", "Energies are from the Fermi level, and states are counted down to −12 eV, or −17 for Y 4d. A shell may have gaps between its marks, so its centre is a mean and needn't be a level. Weight in a distant band can pull a mark far out, and the centre too.", "Densities of states are of both spins, and are converged to about 5%, except beside narrow peaks and in dips. Those at the Fermi level are averaged over about 0.1 eV, so beside a steep edge they take in its tail.", "The rest of the states lies in shells that aren't named, such as most elements' outer s, or in no orbital, as between the atoms. Most metals' empty p shells aren't projected on, so their neighbours' counts and shares take in part of that weight.", "The d shell of Y is wide enough to take in part of the neighbours' states, so its weight in the filled states and at the Fermi level can be too high.", "These states are calculated without spin–orbit coupling, which would split Au 5d.", "The remaining notes are on the crystal's structure and ground state.", "r²SCAN can give a metal moments that are too large, or that the real one lacks, and can choose the wrong order."], "caution": "The crystal's structure or ground state is in some doubt; see the notes after the results.", "structure": {"cell": {"a": 12.313, "b": 3.687, "c": 8.662, "beta": 113.15}, "sites": [["Y", "2a", 0, 0, 0], ["Y", "4i", 0.3286, 0, 0.2038], ["Y", "4i", 0.3642, 0, 0.6318], ["Au", "2c", 0, 0, 0.5]], "relaxed_in": "r²SCAN", "starting_structure": "a calculated one from the Alexandria database"}, "values": {"filled_shells": {"Y 4d": {"electrons_per_atom": 2.1, "centre_eV": -1.08, "lower_mark_eV": -3.5, "upper_mark_eV": -0.2}, "Au 5d": {"electrons_per_atom": 9.5, "centre_eV": -5.07, "lower_mark_eV": -5.3, "upper_mark_eV": -4.7}}, "states_at_the_fermi_level_per_eV_per_atom": 0.91, "mean_states_per_eV_per_atom_in_ranges_from_the_fermi_level": {"−1.5 to 0 eV": 1.0, "−0.3 to 0 eV": 1.0, "0 to 0.3 eV": 1.01, "0 to 1.5 eV": 1.24}, "shares_at_the_fermi_level_percent": {"Y 4d": 81, "Au 5d": 2, "the rest": 17}, "states_at_the_fermi_level_per_eV_per_atom_of_its_element": {"Y 4d": 0.89, "Au 5d": 0.11}}, "ground_state": {"method": "r²SCAN", "program": "our DFT code", "energy_above_hull_meV_per_atom": 96, "magnetic_order": "ferromagnetic", "kind_of_order_is_decided_in_this_method": false}, "notes_on_the_results": {"notes": ["Within 1.5 eV of the Fermi level the density of states, per eV and atom and averaged over about 0.1 eV, is highest (1.52) at +0.95 eV. Within 1.5 eV of the Fermi level it is lowest (0.67) at the lower end of that range.", "The remaining notes are on the crystal's structure and ground state.", "The magnetic order is undecided, since a rougher run with opposed spins, which are slight within the atomic spheres, ended near or below parallel spins and wasn't followed up."]}, "run_times": {"this_property": ["Our DFT code, r²SCAN single point with density of states, 2 runs (6 atoms, 10×10×10 k-mesh, 19×19×19 k-mesh for the density of states, spin-polarised): 2.5 to 6.2 min each on 16 vCPUs."]}}